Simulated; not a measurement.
{"film": "amorphous InGaZnO₄ (cooled at 270 K/ps)", "defect": "one H in an oxygen vacancy", "method": "Plane-wave PAW DFT in VASP 6.6.1, with the potentials In_d, Ga_d_GW, Zn, O and H, at 450 eV, in a periodic amorphous cell of about 72 metal atoms, made self-consistent at the one k-point (¼, ¼, ¼). Each run begins with a rough one in PBEsol, which in a charged cell gives a BRMIX warning, as it starts from neutral atoms. Every run is a single point at a structure that r²SCAN relaxed in our DFT code, in a cell that a learned potential had quenched. A defect's structure is a minimum from a search about one site. It needn't be the lowest there, nor its charge the stable one. The cell has one defect for about 100 O, and a uniform background cancels any charge. Its O are matched to the perfect film's by the least movement, which also names any vacant site, and a distance from the defect is from the nearest of that site and its H. r²SCAN and LAK are meta-GGAs, and HSE06 is a screened hybrid. A quadrupole coupling, as NMR sees it, is C_Q = eQV_zz/h, where V_zz is the largest principal value in size of the electric field gradient at the nucleus, with the atoms at rest and no spin. η is that tensor's asymmetry, from 0 to 1, and near 1 the sign of C_Q means little. Q is 2.85783 for ²H, −25.58 for ¹⁷O, 772 for ¹¹⁵In, 107 for ⁷¹Ga and 122 for ⁶⁷Zn, in mb (Pyykkö, Mol. Phys. 116, 1328, 2018), the last good to 8%. The cores are frozen, so their polarisation is left out. The atoms described are any H, any hydroxyl's O, the nearest metal to any H on metal and, where electrons are trapped, the nearby metal or pair of metals whose spheres gain most s electrons in r²SCAN. Beside an H, those must also match the metals that hold the electrons in our DFT code. If that leaves no O or no metal, the most changed one is added, which is that within 4 Å whose 1s level the defect moves most, up or down. In, Ga and Zn count as bonded to O within 2.65, 2.35 and 2.5 Å, and to H within 2.45, 2.2 and 2.25, and H to O within 1.3.", "film's_making": "The film is modelled by 8 cubic, periodic and stoichiometric cells of 168 atoms, with no surface and no hydrogen of their own. A learned potential cooled each from a melt, at 270 K/ps from 1,900 to 700 K, at no pressure. r²SCAN relaxed the cells to zero pressure, though a cube keeps a shear stress of about 1 GPa, and aged them: it put a vacancy (neutral, and +2) or a proton at each O, or a hydride beside each metal atom, relaxed, undid that and relaxed again, and kept any form that was over 0.04 eV lower with no O–O or metal–metal bond. A wider search can still find lower ones. A sputtered or ALD film isn't made so, and its structure may differ.", "known_errors": "Against PySCF's r²SCAN with all electrons in 11 small molecules, the gradients at In, Ga and Zn were on average 10 to 12% too small with the usual potentials, and 2 to 4% with semicore ones, which free the next s and p shells. With either they were about 4% too small at O, and 3% too large at H. In four cells of amorphous InGaZnO₄, semicore potentials raised In's by 10%, Ga's by 9% and Zn's by 4%. No value here is corrected for that. In five defects' cells with the usual potentials, a cutoff of 600 eV or four k-points moved an element's in r²SCAN by under 1% on average. No larger cell was tried, and no second code has repeated a film.", "lab_check": "Against seven measured couplings of Zn, Ga and O in crystalline oxides and hydroxides, r²SCAN's median miss was 20%, which misses our bar of 15%, LAK's 20% and HSE06's 18%. r²SCAN's were 20 to 26% too small at three Ga, 43% at the one Zn, and up to 17% too large at three O. With semicore potentials, which we tried afterwards, its median miss was 18%. We found none at In or H, or in a film.", "series": "Quadrupole couplings: single H atoms in oxygen vacancies in amorphous InGaZnO₄ (cooled at 270 K/ps)", "cell": {"name": "cell 7, site 137", "atoms_with_no_defect": "In24 Ga24 Zn24 O96", "side_Å": 12.9, "film's_density_g/cm³": 5.75}, "charge": "+1", "hydrogen_is": "H on metal", "metals_about_the_vacant_site_in_the_perfect_film": "In2Zn2", "atoms_within_4_Å_of_the_defect_or_described_below,_by_their_numbers_in_this_cell,_xyz_in_Å": "the vacant site: 0.31 0.18 0.27; H 167: 0.00 0.00 0.00; Zn 54: 0.47 -1.17 -1.25; Zn 65: -1.30 1.32 0.08; In 18: -0.07 -0.54 2.22; O 81: 2.10 -0.46 2.23; O 154: -1.19 -2.13 1.43; O 84: -0.25 2.91 0.89; O 102: -1.99 0.60 2.05; O 137: -2.88 -0.19 -0.69; O 72: -0.99 2.16 -1.83; O 107: 1.35 -2.70 -0.40; O 117: 1.43 -0.40 -2.72; O 135: 3.30 -0.26 -0.51; O 141: -1.05 -2.12 -2.07; O 140: 2.05 2.30 -1.37; Zn 61: 2.20 -2.23 1.33; Ga 42: 2.65 0.69 -1.99; O 123: 0.39 1.08 3.60; Zn 53: 0.49 3.43 -0.92; In 21: -3.03 -1.25 1.15; In 15: 3.61 0.82 1.21; Ga 31: -2.51 -1.08 -2.29; In 5: 0.79 2.87 2.63; O 125: 2.74 2.54 2.05; O 150: -3.02 2.48 0.09", "about_this_form": ["The film doesn't go back once this defect is undone, so its changes include a lasting rearrangement."], "nuclei": [{"nucleus": "²H of atom 167", "is": "an H on metal", "neighbours_(and_how_many_O_each_metal_has)": "Zn at 1.78 Å (3 O), Zn at 1.85 Å (5 O), In at 2.28 Å (5 O); nearest O at 2.83 and 2.92 Å", "C_Q_MHz": {"r²SCAN": 0.037, "LAK": 0.038, "HSE06": 0.04}, "η": {"r²SCAN": 0.64, "LAK": 0.66, "HSE06": 0.64}}, {"nucleus": "¹⁷O of atom 140", "is": "the most changed O within 4 Å", "neighbours_(and_how_many_O_each_metal_has)": "Ga at 1.83 Å (4 O), Ga at 1.85 Å (4 O), Zn at 1.98 Å (5 O)", "from_the_defect_Å": 3.2, "in_the_perfect_film": "Ga at 1.90 Å (4 O), Ga at 1.91 Å (4 O), Zn at 2.11 Å (5 O), In at 2.27 Å (5 O)", "moved_from_there_Å": 0.25, "in_the_perfect_film_in_r²SCAN": {"C_Q_MHz": -2.14, "η": 0.91}, "C_Q_MHz": {"r²SCAN": 4.48, "LAK": 4.03, "HSE06": 4.7}, "η": {"r²SCAN": 0.67, "LAK": 0.7, "HSE06": 0.65}}, {"nucleus": "⁶⁷Zn of atom 54", "is": "the nearest metal to an H on metal", "neighbours": "O at 1.92, 1.96 and 1.97 Å; H at 1.78 Å; nearest metal Ga at 2.97 Å", "from_the_defect_Å": 1.78, "in_the_perfect_film": "O at 1.93, 1.98, 1.98 and 2.00 Å; nearest metal Ga at 3.04 Å", "moved_from_there_Å": 0.1, "in_the_perfect_film_in_r²SCAN": {"C_Q_MHz": 12.1, "η": 0.76}, "C_Q_MHz": {"r²SCAN": -13.5, "LAK": -13.6, "HSE06": -14.0}, "η": {"r²SCAN": 0.61, "LAK": 0.59, "HSE06": 0.57}}], "other_atoms_within_4_Å": {"columns": "the atom (and its neighbours), its distance from the defect in Å, C_Q in MHz in the perfect film in r²SCAN, the same here in r²SCAN, LAK and HSE06, and η here in r²SCAN", "rows": ["Zn 65 (5 O and 1 H, was 6 O) 1.85 -22.2 -3.9 -4.3 -4.4 0.91", "In 18 (5 O and 1 H, was 6 O) 2.11 198 -247 -245 -259 0.90", "O 81 (In3Zn) 2.72 2.02 -3.18 -3.04 -3.34 0.86", "O 154 (In3Zn) 2.83 2.11 2.49 2.25 2.69 0.85", "O 84 (InZn3) 2.86 -3.90 -3.75 -3.51 -3.96 0.85", "O 102 (In3Zn2) 2.92 1.89 -1.24 -1.18 -1.30 0.88", "O 137 (In2GaZn) 2.97 3.50 3.11 2.93 3.27 0.47", "O 72 (GaZn3) 3.00 -3.60 -3.40 -3.19 -3.60 0.28", "O 107 (InGaZn2) 3.05 -1.60 -1.75 -1.69 -1.82 0.32", "O 117 (GaZn2) 3.10 5.57 5.64 5.24 5.84 0.20", "O 135 (InGaZn) 3.12 5.46 4.72 4.41 4.91 0.27", "O 141 (Ga2Zn) 3.14 5.49 5.47 5.06 5.69 0.60", "Zn 61 (4 O) 3.24 -14.0 13.2 13.4 13.3 0.84", "Ga 42 (4 O) 3.30 -16.6 -14.3 -14.3 -15.3 0.69", "O 123 (In4) 3.45 2.71 2.16 2.04 2.29 0.29", "Zn 53 (5 O) 3.46 14.6 -15.9 -16.3 -16.5 0.66", "In 21 (5 O) 3.47 -275 -262 -260 -277 0.27", "In 15 (5 O) 3.48 -193 -193 -190 -202 0.67", "Ga 31 (4 O) 3.57 12.0 12.1 12.0 12.5 0.66", "In 5 (4 O) 3.61 213 152 149 162 0.57", "O 125 (In2Ga) 3.82 5.36 5.21 4.91 5.39 0.52", "O 150 (InZn3) 3.91 2.77 3.13 2.92 3.25 0.82"]}, "run_times": ["r²SCAN ground state, with core levels and field gradients, in VASP, 2 runs (168 atoms): 680 to 709 s each on 16 vCPUs (AMD EPYC, Intel Xeon).", "LAK ground state, with core levels and field gradients, in VASP (168 atoms): 982 s on 16 vCPUs (AMD EPYC).", "HSE06 ground state, with core levels and field gradients, in VASP (168 atoms): 4,352 s on 16 vCPUs (AMD EPYC)."]}